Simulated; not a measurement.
{"formula": "SiSe2", "space_group": "Ibam", "property": "point defect", "of": {"defect": "As on Si's site"}, "method": {"name": "HSE06 supercell at one k-point, with the atoms relaxed from where r²SCAN+rVV10 left them after a search in PBEsol, and corrected for its size, with r²SCAN+rVV10's changes of energy in a larger supercell of 96 atoms", "program": "VASP 6.6.1, with our DFT code for the band gap and the permittivities, and pydefect 0.10.1 for the correction", "known_error": "Twenty donors' levels were 0.13 eV from measured ones on average, but the eight deeper than 0.1 eV were 0.3 off and the worst 1.2; those tests had no larger supercell and no relaxation in the hybrid."}, "notes": ["Charges from +1 to −1 were calculated, in a supercell of 48 atoms whose images lie 11.7 Å apart. There, at one mean-value k-point, away from Γ, VASP relaxed eight defect structures with PBEsol, and then, with r²SCAN+rVV10, the best at each charge that the defect held. A relaxation stops, often at its first step in the second functional, once it is predicted to gain under 4 meV more in the first or 8 meV in the second, and that gain is counted. One that runs out of steps may have up to 50 meV left. The size correction (after Kumagai and Oba) uses a static permittivity of 4.3 to 9.2 by axis.", "Only the nearest neighbours are listed, so longer bonds may be left out.", "The remaining notes are on the crystal's structure and ground state.", "A real form can lie above another if it is made at high pressure or temperature. DFT can also misrank two forms, as r²SCAN puts rutile above anatase, and hcp Co above bcc.", "The gap in r²SCAN+rVV10 is typically 20 to 30% too narrow, by our tests."], "caution": "Some of these results are doubtful; see the notes after them.", "values": {"host_band_gap_eV": 2.7, "stable_charges": [1, 0, -1], "transition_levels": [{"charges": "+1/0", "above_valence_band_eV": 0.86, "below_conduction_band_eV": 1.84}, {"charges": "0/-1", "above_valence_band_eV": 1.55, "below_conduction_band_eV": 1.16}], "capture_of_a_carrier": {"charge_before": -1, "captures": "hole", "zero_phonon_line_eV": 1.55, "relaxation_energy_eV": 0.45, "mean_phonon_energy_meV": 24, "huang_rhys_factor": null, "classical_barrier_to_nonradiative_capture_eV": 0.68, "emission_peak_if_radiative_eV": 1.1, "emission_width_at_300_K_eV": 0.37}}, "structure": {"cell": {"a": 5.999, "b": 9.57, "c": 5.849}, "sites": [["Si", "4a", 0, 0, 0.25], ["Se", "8j", 0.2146, 0.1244, 0]], "relaxed_in": "r²SCAN+rVV10", "starting_structure": "a measured one from the Crystallography Open Database"}, "ground_state": {"method": "r²SCAN+rVV10", "program": "our DFT code", "energy_above_hull_meV_per_atom": 15, "magnetic_order": "none"}, "notes_on_the_results": {"notes": ["VASP then relaxed the perfect cell and three of the defect's structures in HSE06, on the same lattice but without dispersion forces. The perfect cell's atoms moved by up to 0.02 Å, which gained 0.06 eV, and the defect's structures were given the same moves beforehand. The valence-band top is the perfect cell's highest level, moved by r²SCAN's step from its k-point to the true top. The gap of 2.70 eV is HSE06's by our DFT code on r²SCAN's structure, plus the 0.08 eV by which relaxing widened it at the cell's k-point.", "With r²SCAN+rVV10, VASP also relaxed the states that are stable or nearly so in a larger supercell, of 96 atoms whose images lie 15.1 Å apart, and corrected them likewise. That changed their energies by −0.03 eV at +1, −0.06 eV at 0 and −0.04 eV at −1. HSE06 wasn't run in that cell, and its energies at those charges are given the same changes.", "As the Fermi level rises through the gap, the defect's charge goes from +1 to 0, then −1. (+1/0) lies 0.86 eV above the valence-band top and 1.84 eV below the conduction-band bottom. (0/−1) lies 1.55 eV above the valence-band top and 1.16 eV below the conduction-band bottom.", "Counting from the valence-band top, the study from r²SCAN+rVV10's energies, in HSE06's gap of 2.62 eV on r²SCAN's structure, has (+1/0) at 0.70 eV; (0/−1) at 1.47 eV.", "At a charge of +1, it has 4 Se at 2.32 Å, where Si had 4 Se at 2.27 Å. At a charge of 0, with one unpaired electron and 93% of the atoms' spin on four Se and one As, it has 4 Se at 2.44 Å, where Si had 4 Se at 2.27 Å. At a charge of −1, it has 4 Se at 2.42 to 2.64 Å, where Si had 4 Se at 2.27 Å, and lies 0.7 Å off the site, and 2 Se atoms have moved 0.7 Å away from the defect's site.", "The defect's own relaxation in HSE06 gained 0.01 eV at +1, 0.00 eV at 0 and 0.01 eV at −1.", "At a charge of −1 the defect can capture a hole from the valence-band top, which frees 1.55 eV. The atoms then move, by 11.2 amu^½ Å in mass-weighted distance, and give 0.45 eV to phonons, so the emission peaks at 1.10 eV. Of that relaxation, 0.07 eV is the correction for the cell's size, mostly for the ions' polarisation beyond it. The motion and its forces are only those within the cell. By the forces that set off that motion, the phonons' mean energy is 24 meV, and so the Huang–Rhys factor is 19. That makes the band 0.24 eV wide at half its height in the cold, and 0.37 eV at 300 K. The two states' parabolas cross 0.68 eV up, which is the classical barrier to capture without light. Any error in HSE06's gap passes into these energies. Stiff modes rule the phonons' mean energy, and far softer ones the atoms' motion, so that Huang–Rhys factor can't be trusted. In our one test, HSE06 put the emission of C in GaN 0.6 eV too low.", "HSE06 often makes so wide a gap too narrow, by a few tenths of an eV or, in the widest, by over 2 eV, so levels may lie further from one edge or both than is given, and one just inside the true gap may be missed.", "The remaining notes are on the crystal's structure and ground state.", "The crystal lies 15 meV per atom above another structure of this formula, one built by analogy with a form of SiS₂, in space group P2_1/c, whose strongest bonds, judged by their lengths, form layers."]}, "run_times": {"this_property": ["Our DFT code, r²SCAN single point, 2 runs (6 atoms): 4 s (72 k-points) and 8 s (245 k-points) on 4 vCPUs (Intel Xeon 6975P-C).", "Our DFT code, r²SCAN single point with band energies, 3 runs (6 atoms): from 4 s (5×5×5 k-mesh, bands at 4 k-points) to 15 s (72 k-points, bands at 78 k-points) on 4 vCPUs, summing to 25 s.", "Our DFT code, HSE06 single point with band energies (6 atoms, 4×4×4 k-mesh, bands at 2 k-points): 30 s on 16 vCPUs (Intel Xeon).", "Our DFT code, r²SCAN DFPT Γ-point phonons, permittivity and Born charges with their ground state (6 atoms, 5×5×5 k-mesh, further k-points of its own for the field's response): 60 s on 4 vCPUs (Intel Xeon Platinum 8488C).", "pydefect, finite-size charge corrections, 12 runs: 2 to 3 s each on 4 vCPUs, summing to 27 s.", "Its runs, timed or not, include those on the perfect crystal, and the semilocal search for the defect's structures."]}}